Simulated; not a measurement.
{"series": "Fluorite oxides with 6 Dy on cation sites and 3 anion vacancies, in a cell of 32 formula units, stress-free", "what_changes": "the host", "about": "These values are gathered from the members' own records, and the series may have further members that aren't given here. A pair of members is compared in the methods that have both. The methods disagree on it if two put it in opposite orders, each by more than any stated margin, and it's otherwise too close to tell if one is within that margin. Signs are counted likewise. A percentage is null where the mean size is within the margin. Agreement between methods doesn't show that they're right.", "quantities": [{"quantity": "the monoclinic (P2₁/c) phase's energy over the polar phase's, in meV per formula unit"}, {"quantity": "the tetragonal (P4₂/nmc) phase's energy over the polar phase's, in meV per formula unit"}, {"quantity": "the polar phase's gap, in eV", "methods_and_checks": ["DFT, from structures that the learned potential PET-MAD proposed. Each semilocal functional has its own relaxations, and any other method is a single point on those of r²SCAN+rVV10. The gap counts a defect's level. The nearest checks against measurements follow. The HSE06 gap, against a film of Hf0.5Zr0.5O2: 6% too high on 1 value (mark 10%). This met our marks."], "members": [{"member": "Hf0.5Zr0.5O2", "note": "Its own record lists a doubt. The cell that is listed as the polar phase is strongly distorted, and lies 32% of the way to the antipolar phase. Of two searches for the stress-free polar phase, before any neutral vacancy was added, the less distorted cell was kept, which lay 32% of the way to another phase or variant. The other, at 38%, was 21 meV per formula unit lower in r²SCAN+rVV10.", "r²SCAN+rVV10": 4.22, "r²SCAN": 4.25, "PBEsol": 3.74, "LDA": 3.74, "HSE06": 5.3}, {"member": "HfO2", "note": "The polar phase isn't kept in LDA. Its own record lists a doubt. The cell that is listed as the polar phase is strongly distorted, and lies 40% of the way to the tetragonal phase.", "r²SCAN+rVV10": 4.37, "r²SCAN": 4.42, "PBEsol": 3.91, "HSE06": 5.52}, {"member": "ZrO2", "note": "The polar phase isn't kept in LDA. Its own record lists a doubt. The cell that is listed as the polar phase is strongly distorted, and lies 36% of the way to the tetragonal phase. Of two searches for the stress-free polar phase, before any neutral vacancy was added, the less distorted cell was kept, which lay 36% of the way to another phase or variant. The other, at 42%, was 10 meV per formula unit lower in r²SCAN+rVV10.", "r²SCAN+rVV10": 3.9, "r²SCAN": 3.93, "PBEsol": 3.48, "HSE06": 5.01}], "agreement": {"margin": 0.03, "all methods": {"on_each_member's_sign": {"agree": 3, "disagree": 0}, "on_each_pair's_order": {"agree": 3, "disagree": 0}}, "r²SCAN against r²SCAN+rVV10": {"on_each_member's_sign": {"agree": 3, "disagree": 0}, "on_each_pair's_order": {"agree": 3, "disagree": 0}, "mean_difference": 0.0367, "mean_absolute_difference_as_percent_of_the_mean_size": 0.9, "mean_absolute_difference_in_changes_between_members_as_percent_of_their_mean_size": 4.3}, "PBEsol against r²SCAN+rVV10": {"on_each_member's_sign": {"agree": 3, "disagree": 0}, "on_each_pair's_order": {"agree": 3, "disagree": 0}, "mean_difference": -0.453, "mean_absolute_difference_as_percent_of_the_mean_size": 10.9, "mean_absolute_difference_in_changes_between_members_as_percent_of_their_mean_size": 12.8}, "HSE06 against r²SCAN+rVV10": {"on_each_member's_sign": {"agree": 3, "disagree": 0}, "on_each_pair's_order": {"agree": 3, "disagree": 0}, "mean_difference": 1.11, "mean_absolute_difference_as_percent_of_the_mean_size": 26.7, "mean_absolute_difference_in_changes_between_members_as_percent_of_their_mean_size": 14.9}}}]}